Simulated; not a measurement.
{"material": "amorphous SiO₂ on Ga₂AsSb", "family": "amorphous insulators on silicon, germanium and other cubic channels", "design": {"channel": "Ga2AsSb", "host": "Si", "guest": null, "share": 0.1, "nitrogen": 0}, "what": "band alignment of amorphous SiO₂ and Ga₂AsSb(001), as the mean of 10 stacks", "method": "A stack is periodic, with two abrupt interfaces on Ga₂AsSb(001), and has no native oxide, interlayer, hydrogen or fixed charge. Both of the channel's faces end in Ga. The insulator has just enough extra anions to take the electrons of the faces' cut bonds. The channel is an unstrained, ordered cell of eight atoms, and not a random alloy. The insulator was melted and quenched between the faces by the learned potential PET-MAD, with every mass set to 25 u, under restraints that keep the channel whole, its back bonds free of anions, the anions apart and the film unpolarised. Then r²SCAN relaxed it for up to about eight steps at one k-point, with the channel's inner planes held, and lined up the two sides by the potentials at their atoms. The insulator's edges are medians over 6 cells of the glass alone, which PET-MAD quenched and r²SCAN relaxed. They are from PBE0 with 1/ε∞ of exact exchange, in one snapshot of PET-MAD's zero-point and 300 K vibrations. The channel's edges are HSE06's at r²SCAN's lattice, with the valence edge raised as spin–orbit coupling raises r²SCAN's. The code is our DFT code, but for the channel's lattice and spin–orbit shift and the glass's ε∞, which are VASP's. The optical permittivity is from r²SCAN in VASP.", "check_against_measurements": {"summary": "This method failed its check, against internal photoemission from one group on 12 channels and photoemission from seven groups on silicon. Between channels, a change in the insulator's conduction edge over the channel's valence edge was 0.68 eV off (root mean square), where 0.5 was allowed and predicting no change gives 0.70. A change of insulator was 0.69 eV off for electrons, against 0.64, and 0.87 for holes, against 0.92. Without silica, both were about twice as far off as predicting no change. Against internal photoemission, the conduction edges of insulators other than silica lay 0.5 eV too low on silicon, on average, and 0.5 eV too high on germanium. Barriers for holes were 0.7 eV too high on average, and Al₂O₃'s and HfO₂'s on silicon 0.9 to 2.3 eV too high. Nine of the alloy channels weren't compared, SiGe among them. The channel's gap, which the barrier for electrons subtracts, is unchecked, as are the density, the permittivity and the bonds.", "properties": {}}, "caveats": ["The potential feels no long-range field, and it sets where the ions near the interface end up, and so the interface's dipole. Melting eight pairs again in r²SCAN moved their mean barriers by up to 0.7 eV, and the standard errors leave that out.", "A stack has a gap if r²SCAN gives it over 0.3 eV at its one k-point. The others are averaged in, and the mean is unsound if they are the majority.", "By our own rule, a cell is partly crystallised if its cations' strongest Bragg peak is over half a perfect crystal's. Glassy ones have 0.15 to 0.4 of it, and some lie between.", "The hybrid's gaps of these glasses can miss those of real films by about 2 eV either way. Silica's is 9.9 eV against a measured 8.9 (Afanas'ev and Stesmans, 2000)."], "percent_of_stacks_with_a_gap": 80.0, "channel_gap_ev": 0.405, "values": {"electron_barrier_ev": 3.805, "hole_barrier_ev": 5.62, "insulator_gap_ev": 9.83, "density_g_cm3": 2.308, "optical_permittivity": 2.179}, "standard_errors_of_sampling": {"electron_barrier_ev": 0.259, "hole_barrier_ev": 0.247, "insulator_gap_ev": 0.192, "density_g_cm3": 0.033, "optical_permittivity": 0.02}, "standard_deviation_between_stacks_ev": 0.699, "with_the_glass_edges_from": {"r2scan": {"electron_barrier_ev": 2.602, "hole_barrier_ev": 3.132}, "hse06": {"electron_barrier_ev": 2.833, "hole_barrier_ev": 4.022}, "dielectric_dependent_pbe0_at_rest": {"electron_barrier_ev": 3.924, "hole_barrier_ev": 5.877}}, "partly_crystallised_but_counted_with_the_rest": {"stacks": "0 of 10", "cells_of_the_glass": "0 of 6"}, "definitions": "The barrier for holes is the channel's valence edge less the insulator's, and that for electrons is the insulator's conduction edge less the channel's. By our own rule, the glass's valence edge passes over one filled level for every 20 anions, which in oxides usually puts it 0.2 to 0.7 eV under the highest, and with nitrogen can put it further. Its conduction edge passes over up to as many empty levels that are spread over fewer than ten atoms.", "run_times": ["r²SCAN and HSE06 on the channel's crystal in our DFT code (8 atoms): 91 s on 16 vCPUs (AMD EPYC).", "melt, quench and vibrations of the glass with PET-MAD, 6 runs (117 atoms): 2,438 to 2,602 s each on 4 vCPUs (AMD EPYC).", "r²SCAN relaxation of the glass in our DFT code, 6 runs (117 atoms): 114 to 294 s each on 16 vCPUs (AMD EPYC, Intel Xeon).", "levels of the glass in our DFT code, once with HSE06 and twice with dielectric-dependent PBE0, 6 runs (117 atoms): 205 to 374 s each on 16 vCPUs (AMD EPYC, Intel Xeon).", "melt and quench of the insulator on the channel with PET-MAD, 10 runs (259 atoms): 709 to 1,507 s each on 16 vCPUs (AMD EPYC, Intel Xeon).", "r²SCAN relaxation of the stack in our DFT code, 10 runs (259 atoms): 212 to 640 s each on 16 vCPUs (AMD EPYC, Intel Xeon)."]}